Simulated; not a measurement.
{"property": "core-level binding energies and their shifts (XPS)", "surface": "hydroxylated β-Ga₂O₃(010), with 5.8 terminal OH and 5.8 bridging OH per nm²", "species": "MoF6 (molybdenum hexafluoride), after a reaction on the surface. It is split into F5MoO (with O from the slab, bonded to the surface's Ga) and F (bonded to the surface's Ga). Within the adsorbate 1 Mo–F bond opened. Within the slab 1 Ga–O and 1 O–H bonds opened and 1 O–H bond formed.", "structure_from": "r²SCAN+rVV10 in our DFT code relaxed it, after a search with a learned potential. That search was for the whole adsorbate and met this product on the way, so other products may lie lower, and the barrier to it wasn't calculated. In that functional it lies at -1.61 eV from the clean slab and the free adsorbate.", "series": ["Core levels of the products of the adsorption of compounds of Mo on hydroxylated β-Ga₂O₃(010), with 5.8 terminal OH and 5.8 bridging OH per nm², changing the ligands", "Core levels of the products of the adsorption of the compounds MF6 on hydroxylated β-Ga₂O₃(010), with 5.8 terminal OH and 5.8 bridging OH per nm², changing the central atom M", "Core levels of the products of the adsorption of MoF6 on hydroxylated crystalline oxides, changing the oxide", "Core levels of the products of the adsorption of MoF6 on β-Ga₂O₃(010), changing how the surface is ended"], "slab": "The slab was cut from the bulk crystal, with 6 planes, of which the lowest 2 are held. Water was split on it, at places that were sought with the learned potential PET-MAD and ranked in r²SCAN+rVV10. Its back has the same ending, which is held too. Here its cell has 32 H, 88 O, 48 Ga, Mo and 6 F in all, on 1.37 nm², which makes 0.73 of the added species per nm². The clean face is metastable, as a rearranged form of a slab of 168 atoms lies about 0.9 eV lower in r²SCAN+rVV10.", "definition": "A binding energy is the energy that takes one electron out of that atom's core shell, with the other electrons relaxed and the nuclei held, as in the main line of an X-ray photoelectron spectrum (XPS). It counts from the clean face's vacuum level, with the substrate's own lines held where they are on the clean face, as spectra are aligned in practice. A measured spectrum counts from the sample's Fermi level, and so lies several eV lower, so it's the distances between the lines here, the substrate's included, that compare with one. A shift is this line less the other, so that a positive one is a higher binding energy. Its initial-state part is the change in the depth of the shell's Kohn–Sham level without a hole, and its final-state part is the rest, which is negative where the hole is better screened. Satellites, multiplets and vibrations are left out.", "method": "Plane-wave PAW DFT in VASP 6.6.1, in r²SCAN, HSE06 and PBEsol, all on that one structure, with a cutoff of 450 eV, real-space projectors, Gaussian smearing of 0.05 eV, the Γ point, and the Coulomb kernel cut off across the vacuum. The PAW files are H, O, Ga_d, Mo_sv and F. Each energy is the difference of two self-consistent total energies, with and without the hole (ΔSCF). The hole is spherical and has no spin, and the rest of the core is frozen. The runs have no spin. The electron leaves the slab. Our own classical correction turns the thin slab, with a hole in every cell, into a thick solid with one hole. It treats the hole as a charge in a layered dielectric (after Komsa and Pasquarello, Phys. Rev. Lett. 110, 095505, 2013), whose permittivity is the slab's own answer to a field in r²SCAN. With a hole the bands' fillings are held, with few or no empty bands, so VASP's warnings of too few bands and of their order are expected. The energy is minimised until a step gains under 3 meV, or for at most 16 steps (twice, if those still gain over 30), in PBEsol from the ground state's orbitals, and then in each other functional from the last one's. That aims at the state which grows out of the ground state, though where the hole pulls an empty level down, electrons can drift into it. Charges are Bader's, from critic2, and count the hole's own. They're only a rough guide to a shift, since a hole makes its atom's basin swell, and the border between two atoms of one element moves easily. So a species' gain of Bader electrons overstates what the hole draws from the slab, most of all where its atom is bonded to the surface. A bond here is a distance within about 0.4 Å of the sum of two covalent radii.", "scale": "", "known_errors": "Our lab check was on OH, water and small molecules on oxides, half of them on TiO₂. r²SCAN missed 14 measured shifts between two lines of one element in one sample by 0.30 eV on average, or 11% of their mean size (HSE06 by 0.31 eV and PBEsol by 0.29 eV), and by 1.1 at most, and had the right sign in 14 of the 14 of 0.2 eV or more. It missed 4 distances between lines of unlike elements by 0.34 eV on average, or 0.16% (HSE06 by 0.26 eV and PBEsol by 0.53 eV), and by 0.5 at most. That met our own marks. It had no case like this one, with such a species on this sort of substrate, so these values' errors may be larger. A transition metal's own line in a compound is less sure: r²SCAN missed 6 measured shifts of Ti, Cr, Fe and Co between gases by 0.45 eV on average, or 18% (HSE06 by 0.30 eV). The scale of Mo and Ga is set in a metallic crystal, and carries over to other materials less well. On such scales r²SCAN's binding energies of gases were off from measurements by -0.1 to +0.1 eV for Sn, -1.2 to -0.3 eV for Ti, -1.1 to -0.3 eV for Cr, +0.3 to +0.4 eV for Fe and +0.2 to +0.9 eV for Co (at most 0.3%), and no other element was tested. A distance between such a line and another element's has that error too, and shifts between like compounds should be surer. On the molecules by which we chose the PAW files, r²SCAN's shifts differed on average from those of all-electron PySCF, whose whole core relaxes, by 0.17 eV for Mo (3%; 4 molecules; 0.04 eV in the final-state part alone), 0.03 eV for F (3%; 8 molecules; 0.01 eV in the final-state part alone), 0.04 eV for Ga (2%; 4 molecules; 0.29 eV in the final-state part alone) and 0.03 eV for O (2%; 8 molecules; 0.05 eV in the final-state part alone). In tests on a few insulators and semiconductors, a line moved by 0.03 eV on average and 0.16 at most with the holes twice as far apart, at the same coverage (21 holes, in PBEsol); by 0.03 eV on average and 0.10 at most with a thicker slab (9 holes, in PBEsol); by 0.01 eV on average and 0.08 at most with a finer k-mesh (15 holes, in PBEsol); by 0.03 eV on average and 0.13 at most with a cutoff of 600 eV and exact projectors (9 holes, in r²SCAN). Between our thin slabs of one compound, the distance of the substrate's own lines from each other varies by up to about 0.4 eV (0.7 in SrTiO₃). No shift of a surface species from a free molecule was checked against measurements, and such a one also has the error of the face's vacuum level. The lines are for this coverage, and include the field of the species in the other cells. In three PBEsol tests outside metals, a quarter of the coverage moved a line by 0.14 to 0.37 eV, or 14 to 27% of the species' change to the vacuum level. A line also depends on its structure: bonds 0.02 Å shorter moved one molecule's Hf 4f by 0.22 eV.", "substrate": {"about": "Its own lines are of a hole on one atom near the clean slab's middle, which is only 6 Å under its outermost atoms, moved by their initial-state shifts to the mean of that element's atoms there.", "binding_energy_eV": {"Ga 2p3/2": {"r²SCAN": 1122.49, "HSE06": 1122.66, "PBEsol": 1122.23}, "O 1s": {"r²SCAN": 535.74, "HSE06": 535.76, "PBEsol": 535.77}}, "standard_deviation_of_those_atoms'_levels_in_r²SCAN_eV": {"Ga": 0.1, "O": 0.19}, "electronic_permittivity_in_the_slab's_middle_in_r²SCAN": 3.7, "change_of_the_vacuum_level_from_the_clean_face's_in_r²SCAN_eV": 0.98}, "lines": [{"line": "Mo 3d5/2", "atom": "Mo1", "which_is": "Mo in F6Mo, bonded to 6 F, and to O of the surface", "atoms_like_it_with_itself": 1, "bond_lengths_ang": {"F": [1.85, 1.86, 1.87, 1.92, 2.12, 2.4], "surface O": [1.7]}, "height_over_the_clean_face's_outermost_heavy_atom_ang": 1.9, "rerun": "So r²SCAN and HSE06 were run again from r²SCAN's own ground state, which stops sooner, with less of that transfer, and those are the values here. Where a transfer is real, the first value may be the better one. PBEsol's correction for the images takes the new dipole too. At first r²SCAN gave 239.18 eV.", "doubt": "Its energy was slow to settle, probably as electrons drifted into a level that the hole pulls down. So every functional's value may include some or all of that transfer, and a measured line may be split, or lie higher. The functionals differ by over 1 eV, which is far more than usual.", "binding_energy_eV": {"r²SCAN": 239.4, "HSE06": 240.4, "PBEsol": 238.71}, "shifts": [{"from": "free MoF6's Mo bonded to 6 F", "eV": {"r²SCAN": -4.27, "HSE06": -4.43, "PBEsol": -4.2}, "initial-state_part_in_r²SCAN_eV": -2.79, "final-state_part_in_r²SCAN_eV": -1.48}], "in_r²SCAN": {"bader_charge_without_and_with_the_hole_e": [3.04, 2.76], "species'_gain_of_bader_electrons_with_the_hole": 0.55, "correction_for_the_hole's_images_already_included_eV": 2.78}}, {"line": "F 1s", "atom": "F2", "which_is": "F in F6Mo, bonded to Mo, and to Ga of the surface", "atoms_like_it_with_itself": 2, "bond_lengths_ang": {"Mo": [2.12], "surface Ga": [2.1]}, "hydrogen_bonds": ["accepted from O, 1.86 Å from the H"], "height_over_the_clean_face's_outermost_heavy_atom_ang": 0.4, "binding_energy_eV": {"r²SCAN": 689.69, "HSE06": 689.69, "PBEsol": 689.66}, "shifts": [{"from": "free MoF6's F bonded to Mo", "eV": {"r²SCAN": -3.45, "HSE06": -3.52, "PBEsol": -3.44}, "initial-state_part_in_r²SCAN_eV": -2.58, "final-state_part_in_r²SCAN_eV": -0.87}], "in_r²SCAN": {"bader_charge_without_and_with_the_hole_e": [-0.74, -0.04], "species'_gain_of_bader_electrons_with_the_hole": 0.17, "range_of_the_like_atoms'_initial-state_shifts_from_this_one_eV": [0.0, 0.15], "correction_for_the_hole's_images_already_included_eV": 2.69}}, {"line": "F 1s", "atom": "F3", "which_is": "F in F6Mo, bonded to Mo", "atoms_like_it_with_itself": 4, "bond_lengths_ang": {"Mo": [1.86]}, "height_over_the_clean_face's_outermost_heavy_atom_ang": 2.8, "binding_energy_eV": {"r²SCAN": 689.72, "HSE06": 689.77, "PBEsol": 689.69}, "shifts": [{"from": "free MoF6's F bonded to Mo", "eV": {"r²SCAN": -3.42, "HSE06": -3.44, "PBEsol": -3.41}, "initial-state_part_in_r²SCAN_eV": -2.5, "final-state_part_in_r²SCAN_eV": -0.92}], "in_r²SCAN": {"bader_charge_without_and_with_the_hole_e": [-0.57, 0.06], "species'_gain_of_bader_electrons_with_the_hole": 0.23, "range_of_the_like_atoms'_initial-state_shifts_from_this_one_eV": [-0.15, 0.13], "correction_for_the_hole's_images_already_included_eV": 2.93}}, {"line": "Ga 2p3/2", "atom": "Ga4", "which_is": "surface Ga bonded to 3 O, and to 2 F of the species", "atoms_like_it_with_itself": 1, "bond_lengths_ang": {"O": [1.83, 1.88, 1.9], "species F": [1.83, 2.1]}, "height_over_the_clean_face's_outermost_heavy_atom_ang": -1.5, "binding_energy_eV": {"r²SCAN": 1122.9, "HSE06": 1123.09, "PBEsol": 1122.62}, "shifts": [{"from": "the substrate's own line", "eV": {"r²SCAN": 0.41, "HSE06": 0.43, "PBEsol": 0.39}, "initial-state_part_in_r²SCAN_eV": 0.12, "final-state_part_in_r²SCAN_eV": 0.29}], "in_r²SCAN": {"bader_charge_without_and_with_the_hole_e": [2.0, 2.42], "correction_for_the_hole's_images_already_included_eV": 2.45}}, {"line": "O 1s", "atom": "O5", "which_is": "surface O bonded to Mo of the species", "atoms_like_it_with_itself": 1, "bond_lengths_ang": {"species Mo": [1.7]}, "hydrogen_bonds": ["accepted from O, 1.58 Å from the H"], "height_over_the_clean_face's_outermost_heavy_atom_ang": 1.6, "binding_energy_eV": {"r²SCAN": 536.65, "HSE06": 536.83, "PBEsol": 536.62}, "shifts": [{"from": "the substrate's own line", "eV": {"r²SCAN": 0.91, "HSE06": 1.07, "PBEsol": 0.84}, "initial-state_part_in_r²SCAN_eV": 0.86, "final-state_part_in_r²SCAN_eV": 0.05}], "in_r²SCAN": {"bader_charge_without_and_with_the_hole_e": [-0.83, -0.55], "correction_for_the_hole's_images_already_included_eV": 2.84}}, {"line": "O 1s", "atom": "O6", "which_is": "surface O bonded to 2 H and Ga", "atoms_like_it_with_itself": 1, "bond_lengths_ang": {"H": [1.0, 1.08], "Ga": [1.85]}, "hydrogen_bonds": ["donated to O, 1.37 Å from the H", "donated to O, 1.58 Å from the H"], "height_over_the_clean_face's_outermost_heavy_atom_ang": -0.1, "binding_energy_eV": {"r²SCAN": 538.0, "HSE06": 538.05, "PBEsol": 537.88}, "shifts": [{"from": "the substrate's own line", "eV": {"r²SCAN": 2.26, "HSE06": 2.3, "PBEsol": 2.11}, "initial-state_part_in_r²SCAN_eV": 1.09, "final-state_part_in_r²SCAN_eV": 1.17}], "in_r²SCAN": {"bader_charge_without_and_with_the_hole_e": [-1.38, -0.82], "correction_for_the_hole's_images_already_included_eV": 2.58}}], "agreement_of_the_functionals": {"shifts_whose_sign_they_agree_on": 6, "shifts_whose_sign_they_disagree_on": 0, "their_mean_span": "0.13 eV, or 5% of the shifts' mean size"}, "clean_face's_top_atoms'_binding_energies_in_r²SCAN_eV": ["O bonded to H and Ga, 0.2 Å deep: 536.30", "O bonded to H and Ga, 0.6 Å deep: 536.90", "Ga bonded to 4 O, 1.6 Å deep: 1122.52", "O bonded to H and 2 Ga, 1.7 Å deep: 536.92", "Ga bonded to 5 O, 1.9 Å deep: 1122.60", "Ga bonded to 6 O, 3.2 Å deep: 1122.49", "O bonded to 3 Ga, 1.9 Å deep: 535.66", "O bonded to 4 Ga, 3.3 Å deep: 535.92", "Ga bonded to 4 O, 3.4 Å deep: 1122.70"], "structure": {"about": "In Å, with z along the outward normal. The atoms with lines are numbered, and the rest of the species and the slab's nearest atoms follow.", "cell_ang": [[11.595, 0.0, 0.0], [-2.913, 11.854, 0.0], [0.0, 0.0, 26.0]], "atoms": ["Mo1 0.00 0.00 0.00", "F2 -0.62 -1.30 -1.55", "F3 -0.51 -1.59 0.82", "Ga4 -0.10 -0.59 -3.46", "O5 -1.49 0.75 -0.31", "O6 -3.37 0.71 -2.05", "F 1.61 -0.89 -0.55", "F 0.18 0.41 1.79", "F 0.34 0.72 -2.26", "F 1.08 1.52 -0.08", "H -2.70 0.76 -1.32", "H -4.40 0.52 -1.81", "H 2.53 0.26 -1.49", "O 1.37 -1.65 -3.74", "Ga -3.20 1.64 -3.64", "H -0.27 -3.12 -1.81", "O -1.74 -1.44 -3.77", "O -0.15 0.46 -5.04", "H -2.18 -1.58 -2.92", "O -5.71 0.15 -1.96", "O 1.21 2.71 -3.76", "O 3.20 0.57 -2.13", "Ga 2.61 1.56 -3.52", "O -0.05 -3.87 -2.37", "O -4.66 2.72 -3.76", "O -1.56 2.49 -3.69", "O -3.16 0.58 -5.13", "H -8.03 -1.06 -2.94", "O -4.43 -1.64 -3.79", "Ga 1.01 -3.50 -3.83", "Ga -0.18 -0.50 -6.63", "H -6.52 0.62 -1.69", "Ga -5.91 -0.57 -3.62", "H -1.61 3.26 -3.09"]}, "run_times": ["the ground state of a slab in VASP, in PBEsol and then r²SCAN and then HSE06, with its answer to a field (175 atoms): 4,171 s on 16 vCPUs (Intel Xeon).", "a core hole of a slab in VASP, in PBEsol and then r²SCAN and then HSE06, 6 runs (175 atoms): 2,620 to 6,517 s each on 16 vCPUs (AMD EPYC, Intel Xeon).", "a core hole of a slab in VASP, in r²SCAN and then HSE06 (175 atoms): 5,451 s on 16 vCPUs (AMD EPYC)."]}